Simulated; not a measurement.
{"formula": "NaCa2IO6", "space_group": "P2_1/c", "property": "point defect", "of": {"defect": "V on Ca's site"}, "method": {"name": "r²SCAN supercell at one k-point, searched from several starting structures in PBEsol, corrected for its size, and set against HSE06's band edges", "program": "VASP 6.6.1, with our DFT code for the band edges and the permittivity, and pydefect 0.10.1 for the correction", "known_error": "Twenty-nine levels of Ti to Cu, nearly all in tetrahedral semiconductors, were 0.2 eV from measured ones on average, but both in gaps of over 3.5 eV were 0.8 too high; formation energies were 0.5 eV off for Schottky and Frenkel pairs, nearly all in halides, and a like calculation of neutral oxygen vacancies was 0.8 eV off."}, "notes": ["Charges from +3 to −3 were calculated, in a supercell of 80 atoms whose images lie 11.0 Å apart. There, at one mean-value k-point, away from Γ, VASP relaxed 36 defect structures with PBEsol, and then, with r²SCAN, the best at each charge that the defect held. A relaxation stops, often at its first step in the second functional, once it is predicted to gain under 4 meV more in the first or 8 meV in the second, and that gain is counted. One that runs out of steps may have up to 50 meV left. The size correction (after Kumagai and Oba) uses a static permittivity of 8.8 to 12.4 by axis.", "Only the nearest neighbours are listed, so longer bonds may be left out.", "The remaining notes are on the crystal's structure and ground state.", "The gap in r²SCAN is typically 20 to 30% too narrow, by our tests."], "caution": "Some of these results are doubtful; see the notes after them.", "values": {"stable_charges": null, "transition_levels": null, "formation_energy_with_fermi_level_at_valence_band_top_eV": null, "formation_energy_with_fermi_level_in_mid_gap_eV": null}, "structure": {"cell": {"a": 5.517, "b": 5.797, "c": 9.566, "beta": 124.07}, "sites": [["Na", "2a", 0, 0, 0], ["Ca", "4e", 0.2246, 0.0593, 0.7436], ["I", "2d", 0.5, 0, 0.5], ["O", "4e", 0.1769, 0.1749, 0.4543], ["O", "4e", 0.2636, 0.7333, 0.4276], ["O", "4e", 0.3933, 0.0565, 0.2789]], "relaxed_in": "r²SCAN", "starting_structure": "a calculated one from the Materials Project"}, "ground_state": {"method": "r²SCAN", "program": "our DFT code", "energy_above_hull_meV_per_atom": 0, "magnetic_order": "none"}, "notes_on_the_results": {"notes": ["The band edges are HSE06's, by our DFT code, 4.9 eV apart. Aligned by the mean electrostatic potential, HSE06's valence-band top lies 0.84 eV below r²SCAN's, and its conduction-band bottom 0.38 eV above r²SCAN's, whose gap is 3.66 eV with the supercell's settings. These values leave out spin–orbit coupling, which hardly changes the ground state's gap. Unless it is said below, a deep level stays put while those edges move, so its depth changes by that edge's shift.", "The defect's levels aren't settled, since at a charge of −3 a run didn't finish or didn't settle.", "The study goes on without counting those runs of the defect, so none of the numbers below is settled. As the Fermi level rises through the gap, the defect's charge goes from +3 to +2, then +1, then −1, then −3. (+3/+2) lies 1.78 eV above the valence-band top and 3.11 eV below the conduction-band bottom. (+2/+1) lies 1.91 eV above the valence-band top and 2.98 eV below the conduction-band bottom. (+1/−1) lies 2.98 eV above the valence-band top and 1.91 eV below the conduction-band bottom. It takes more than one electron at once (negative U), and there the charge 0 lies 0.12 eV higher. (−1/−3) lies 4.45 eV above the valence-band top and 0.44 eV below the conduction-band bottom. It takes more than one electron at once (negative U), and there the charge −2 lies 0.20 eV higher.", "At a charge of +3, it has 6 O at 1.63 to 2.42 Å, where Ca had 7 O at 2.33 to 2.71 Å (of which 1 O is now 3.22 Å away), and lies 0.4 Å off the site, and one O atom has moved 1.1 Å towards the defect's site. At a charge of +2, with one unpaired electron and 92% of the atoms' spin on one I, four O and one V, it has 6 O at 1.62 to 2.36 Å, where Ca had 7 O at 2.33 to 2.71 Å (of which 1 O is now 3.24 Å away), and lies 0.4 Å off the site, and one O atom has moved 1.2 Å towards the defect's site. At a charge of +1, with two unpaired electrons and 92% of the atoms' spin on one V, it has 5 O at 1.92 to 2.23 Å, where Ca had 7 O at 2.33 to 2.71 Å (of which 2 O are now 2.67 to 3.22 Å away), and lies 0.5 Å off the site. At a charge of −1, it has 6 O at 1.63 to 2.48 Å, where Ca had 7 O at 2.33 to 2.71 Å (of which 1 O is now 3.23 Å away), and lies 0.4 Å off the site, and one O atom has moved 1.3 Å towards the defect's site. At a charge of −3, it has 6 O at 1.64 to 2.67 Å, where Ca had 7 O at 2.33 to 2.71 Å (of which 1 O is now 3.40 Å away), and lies 0.5 Å off the site, and one O atom has moved 1.4 Å towards the defect's site.", "Formation energy, not settled: 5.58 eV with the Fermi level in mid-gap (−0.56 eV at the valence-band top and 3.31 eV at the conduction-band bottom), with chemical potentials, counted from the elements at 0 K, of −8.50 eV for V and −5.51 eV for Ca, in equilibrium with I₂ gas at 1000 K and 1 bar, solid Na₅IO₆ from the Materials Project, solid CaO from the Materials Project and solid NaCaVO₄ from the Materials Project. By these energies the crystal can't form from I₂ and O₂ at 1000 K and 1 bar (−1.06 eV for I and −1.10 eV for O), so the growth that needs the least of those gases is taken, whether or not it is the best. Where the energy is below zero, the defect would form until it had moved the Fermi level.", "At a charge of −1 the defect can capture a hole from the valence-band top, which frees 2.86 eV. Its luminescence isn't settled, since the run at a charge of 0 with the atoms held didn't finish. This capture is at the level (0/−1), 2.86 eV above the valence-band top and 2.03 eV below the conduction-band bottom. That isn't among the levels above, since the state at a charge of 0 misses being stable by 0.12 eV where it comes nearest. In that state, with one unpaired electron and 88% of the atoms' spin on one I and four O, it has 6 O at 1.66 to 2.58 Å, where Ca had 7 O at 2.33 to 2.71 Å (of which 1 O is now 3.19 Å away), and lies 0.3 Å off the site, and one O atom has moved 1.1 Å towards the defect's site.", "At a charge of +3, +1 and −3 at least one starting structure didn't settle, or rearranged the whole cell, and is left out. Where V has a partly filled d or f shell, its levels are less sure, since r²SCAN misplaces such a shell."]}, "run_times": {"this_property": ["Our DFT code, r²SCAN single point (20 atoms, 36 k-points): 14 s on 4 vCPUs (Intel Xeon).", "Our DFT code, HSE06 single point with band energies (20 atoms, 24 k-points, bands at 3 k-points): 67 s on 16 vCPUs (Intel Xeon).", "Our DFT code, r²SCAN single point with band energies (20 atoms, 72 k-points, bands at 4 k-points): 19 s on 4 vCPUs (Intel Xeon).", "Our DFT code, r²SCAN DFPT Γ-point phonons, permittivity and Born charges with their ground state (20 atoms, 36 k-points, further k-points of its own for the field's response): 41 s on 16 vCPUs (AMD EPYC).", "pydefect, finite-size charge corrections, 34 runs: 1 to 4 s each on 4 vCPUs, summing to 83 s.", "Its runs, timed or not, include those on the perfect crystal, and any on an element, but not those behind its hull of competing phases."]}}